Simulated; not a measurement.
{"formula": "AgSeO4", "space_group": "C2/c", "property": "dielectric response", "method": {"name": "r²SCAN finite displacements for the vibrations and the Born charges, by forces and Berry phases, and HSE06 perturbation theory for the electronic permittivity, at 0 K, in its magnetic order", "program": "dft", "known_error": "In our tests of this method on magnetic insulators in which HSE06 gave a value, most of them with a U, the electronic permittivity was typically 5% from the measured one (12 crystals, whose mean errors reached 10%), and the static one typically 7% (15, many measured at room temperature, whose mean errors reached 21%), but no tested crystal had a moment on a 4d or 5d metal."}, "notes": ["Perturbation theory here doesn't take r²SCAN with spin, so the electronic permittivity is HSE06's, on the same structure.", "The indices and the reflectance, at normal incidence, hold well below the gap and above the vibrations, and the polarisability is by Clausius and Mossotti's relation. A single permittivity is a mean over directions, and the single index and the reflectance follow from the mean electronic permittivity. The principal indices are listed lowest first, and the birefringence is their spread.", "Tensors have x along a and y in the plane of a and b, and a Born tensor is that of the atom at its site's listed position, with a row for each direction of the field. An element's sites are numbered in the structure's order.", "The listed frequencies are harmonic, at Γ and transverse, with each degenerate set given once. Stability away from Γ wasn't calculated.", "The remaining notes are on the crystal's structure and ground state.", "r²SCAN can choose the wrong magnetic order, or give one to a crystal that really has none."], "caution": "Some of these results are doubtful; see the notes after them.", "values": {"static_permittivity": 6.38, "electronic_permittivity": 3.73, "ionic_permittivity": 2.65, "refractive_index": 1.93, "principal_refractive_indices": [1.745, 1.968, 2.064], "birefringence": 0.32, "reflectance_below_the_gap": 0.101, "electronic_polarisability_Å3_per_formula_unit": 10.6, "static_permittivity_tensor": [[6.92, 0, -0.41], [0, 5.46, 0], [-0.41, 0, 6.75]], "electronic_permittivity_tensor": [[4.05, 0, -0.19], [0, 3.04, 0], [-0.19, 0, 4.08]], "born_charges_e": [{"site": "Ag", "mean": 2.18, "tensor": [[2.6, 0.56, 0.2], [0.96, 1.44, 0.45], [-0.5, 0.4, 2.52]]}, {"site": "Se", "mean": 4.21, "tensor": [[4.45, 0, -2.42], [0, 3.86, 0], [2.04, 0, 4.32]]}, {"site": "O1", "mean": -1.63, "tensor": [[-1.7, -0.45, 1.21], [-0.27, -1.24, 0.71], [0.3, 0.65, -1.94]]}, {"site": "O2", "mean": -1.57, "tensor": [[-1.82, -0.73, -0.1], [-0.81, -1.41, -0.48], [-1.07, -0.71, -1.48]]}], "infrared_active_frequencies_cm-1": [66, 79, 110, 142, 150, 172, 227, 252, 269, 312, 383, 438, 469, 474, 789, 791, 807, 813], "permittivity_that_each_adds": [0.09, 0.12, 0.06, 0.13, 0.07, 0.27, 0.17, 0.29, 0.0, 0.08, 0.08, 0.24, 0.0, 0.31, 0.18, 0.29, 0.26, 0.01], "other_optical_frequencies_cm-1": [87, 97, 139, 182, 204, 272, 296, 358, 422, 422, 465, 795, 813, 816, 865], "highest_polar_longitudinal_frequency_cm-1": 890}, "structure": {"cell": {"a": 8.368, "b": 5.424, "c": 8.228, "beta": 95.35}, "sites": [["Ag", "4c", 0.25, 0.25, 0], ["Se", "4e", 0, 0.0831, 0.25], ["O", "8f", 0.0139, 0.2545, 0.0853], ["O", "8f", 0.1657, 0.0849, 0.7722]], "relaxed_in": "r²SCAN", "starting_structure": "a calculated one, made by putting other elements into a structure from the Materials Project or the Crystallography Open Database and relaxing it with the learned potential PET-OMat"}, "ground_state": {"method": "r²SCAN", "program": "dft", "energy_above_hull_meV_per_atom": 19, "magnetic_order": "ferromagnetic"}, "notes_on_the_results": {"notes": ["Of the 2.65 that the ions add to the mean permittivity, 0.31 comes from the vibration at 474 cm⁻¹ (kinetic energy 78% O and 15% Se), 0.29 from that at 791 cm⁻¹ (81% O and 19% Se) and 0.29 from that at 252 cm⁻¹ (38% Ag, 33% O and 29% Se). The lowest vibration that adds 0.1 or more is at 79 cm⁻¹ (71% Ag, 15% Se and 15% O), and adds 0.12. The polar vibrations' mean frequency, weighted by what each adds and taken over inverse squares, is 214 cm⁻¹. That leaves out those under 79 cm⁻¹, which together add only 0.09.", "The lowest optical vibration's kinetic energy is 89% Ag, and the highest one's 79% O and 21% Se.", "Where the gap without exact exchange is narrow or closed, as it is here, HSE06's electronic permittivity can be far off.", "The structure's symmetry forbids piezoelectricity.", "For comparison, the crystal was relaxed again and calculated wholly in PBEsol, with a U of 5 eV on Ag. Its volume there is 3.2% larger. Its gap on the k-mesh is then 0.54 eV. That gives a mean electronic permittivity of 4.65 and a static one of 7.37, with the lowest vibration at 64 cm⁻¹. That relaxation, and any run in PBEsol with phonons or Berry phases, count in this record's times, but not in its values.", "The remaining notes are on the crystal's structure and ground state.", "The crystal's relaxation moved far from the starting structure.", "Without a U, the gap in r²SCAN of a compound with moments on an open d shell can be several times too narrow."]}, "run_times": {"this_property": ["r²SCAN finite-difference Γ-point phonons with their ground state (12 atoms, 96 k-points, spin-polarised): 4.2 min on 16 vCPUs (Intel Xeon).", "r²SCAN single point with Berry-phase polarisation, 20 runs (12 atoms, 144 k-points, spin-polarised): 6 to 31 s each on 16 vCPUs, summing to 6.3 min.", "HSE06 single point (12 atoms, 30 k-points, spin-polarised): 15 s on 16 vCPUs (AMD EPYC).", "HSE06 DFPT permittivity and Born charges with their ground state (12 atoms, 30 k-points, further k-points of its own for the field's response, spin-polarised): 1.9 min on 32 vCPUs (AMD EPYC).", "PBEsol+U single point, 4 runs (12 atoms, spin-polarised): from 7 s (30 k-points, light settings) to 10 s (50 k-points) on 4 vCPUs (AMD EPYC), summing to 33 s.", "PBEsol+U single point, 2 runs (12 atoms, spin-polarised): 12 s (243 k-points) and 13 s (240 k-points) on 16 vCPUs (AMD EPYC).", "PBEsol+U search for the lowest filling of the orbitals, 2 runs (12 atoms, spin-polarised, light settings): 5 s (16 k-points) and 31 s (18 k-points) on 4 vCPUs (AMD EPYC).", "PBEsol+U relaxation (12 atoms, 108 k-points, spin-polarised, 7 steps): 18 s on 16 vCPUs (AMD EPYC).", "PBEsol+U single point with band energies, 3 runs (12 atoms, 243 k-points, spin-polarised): from 13 s (bands at 26 k-points) to 21 s (bands at 221 k-points) on 16 vCPUs, summing to 50 s.", "PBEsol+U DFPT Γ-point phonons, permittivity and Born charges with their ground state (12 atoms, 128 k-points, further k-points of its own for the field's response, spin-polarised): 55 s on 16 vCPUs (AMD EPYC).", "Together these used 4.6 vCPU-hours."]}}